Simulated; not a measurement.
{"formula": "MgTa2O6", "space_group": "P4_2/mnm", "property": "the electronic and static permittivities, Born charges and optical vibrations at Γ", "method": {"name": "the dielectric response, starting from the crystal as relaxed in LDA", "program": "our DFT code", "run_in": "LDA", "as_run": ["Our DFT code calculated the response to a field and the vibrations at Γ by perturbation theory in LDA, for the relaxed crystal. The k-mesh may be coarse for the vibrations. It wasn't refined further, since a small error in their forces would change the static permittivity by under 4%."], "by_quantity": ["birefringence: LDA, of the electrons alone, at long wavelengths; in size", "refractive index: LDA, of the electrons alone, at long wavelengths"], "in_general": "Perturbation theory gives the electronic permittivity and, except in most magnets, the Born charges. Where it can't take the ground state's functional, another stands in. Harmonic vibrations give the ions' part. Against measurements, r²SCAN's electronic permittivity was typically 5% off (HSE06's 2%), at worst 31% high or 66% low, and the top frequency 3%. Across 120 crystals, r²SCAN's static permittivity was typically 4% off below 20, and 21% above. Our DFT code gives the electrons' response and force constants. A repeat uses VASP. Our own scripts take slopes where runs give only forces or Berry phases, impose symmetry and sum rules, find the modes, and apply Gonze and Lee's formulas."}, "notes": ["Our DFT code calculated the response to a field and the vibrations at Γ by perturbation theory in LDA, for the relaxed crystal. The k-mesh may be coarse for the vibrations. It wasn't refined further, since a small error in their forces would change the static permittivity by under 4%."], "values": {"electronic_permittivity": 5.16, "static_permittivity": 29.8, "refractive_index": 2.271, "birefringence": 0.105, "lowest_optical_vibration_at_Γ_in_cm⁻¹": 37, "highest_vibration_at_Γ_without_the_longitudinal_shift_in_cm⁻¹": 894, "highest_vibration_at_Γ_with_the_longitudinal_shift_in_cm⁻¹": 894}, "structure": {"cell": {"a": 4.683, "c": 9.103}, "sites": [["Mg", "2a", 0, 0, 0], ["Ta", "4e", 0, 0, 0.3323], ["O", "4f", 0.3093, 0.3093, 0], ["O", "8j", 0.2979, 0.2979, 0.3251]], "relaxed_in": "LDA", "starting_structure": "a measured one from the Crystallography Open Database"}, "notes_on_the_results": {"notes": ["Electronic permittivity ε∞, with the ions held: 5.00 in the plane of a and b and 5.48 along c, with a mean of 5.16. Well below the gap and above the vibrations, the mean gives a refractive index of 2.271, and the birefringence is 0.105, with the higher index for a field along c.", "Born charges in e, as means over directions: Mg +2.37 (principal values +2.07, +2.49 and +2.54), Ta +7.19 (principal values +6.10, +7.64 and +7.82), O1 −2.61 (principal values −4.13, −2.41 and −1.27), O2 −2.88 (principal values −5.40, −1.91 and −1.33).", "Static permittivity, with the ions free and the cell held: 29.2 in the plane of a and b and 31.1 along c, with a mean of 29.8. Of the 24.7 that the ions add to the mean, 11.9 comes from the vibration at 217 cm⁻¹ (kinetic energy 77% O and 21% Ta), 7.82 from that at 291 cm⁻¹ (78% O and 22% Ta) and 2.40 from that at 529 cm⁻¹ (93% O). The polar vibrations' mean frequency, weighted by what each adds and taken over inverse squares, is 257 cm⁻¹.", "Optical vibrations at Γ, without the longitudinal shift, run from 37 to 894 cm⁻¹, and number 51. The lowest one's kinetic energy is 99% Ta, and the highest one's 99% O. With the field that a long polar wave brings, the polar vibrations reach 888 cm⁻¹ at most, so the highest frequency is still the 894 of one that isn't polar."]}, "run_times": {"this_calculation": ["Our DFT code, LDA DFPT Γ-point phonons, permittivity and Born charges with their ground state (18 atoms, 75 k-points, 75-point k-mesh for the density and further k-points of its own for the field's response): 26 s on 16 vCPUs (AMD EPYC)."]}}